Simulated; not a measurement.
{"formula": "CdIn2Te4", "space_group": "I-4", "property": "relaxed structure and ground state", "method": {"name": "PBE+D3", "program": "dft", "in_general": "The crystal is relaxed with density functional theory in a plane-wave PAW code, using PBE+D3, with spin. That is PBE, a GGA functional, with the D3(BJ) correction for dispersion forces. DFT starts from a learned potential's guess (PET-MAD or PET-OMat) where that lies near the starting structure, and from the starting structure too where the guess goes far. A few collinear magnetic orders are tried wherever a moment survives, and the relaxation keeps the starting symmetry unless such an order lowers it. All this is at 0 K, for perfectly ordered crystals, without zero-point energy, spin–orbit coupling or a Hubbard U.", "caveats": ["Spin–orbit coupling, which is left out, may narrow this gap. In our tests on 257 tellurides, pooled over methods from PBE and r²SCAN to hybrids and G₀W₀, it took 0.2 eV off the gap in the median, and up to 0.6."]}, "structure": {"cell": {"a": 6.244, "c": 12.454}, "sites": [["Cd", "2a", 0, 0, 0], ["In", "2b", 0, 0, 0.5], ["In", "2c", 0, 0.5, 0.25], ["Te", "8g", 0.2179, 0.2791, 0.6399]], "relaxed_in": "PBE+D3", "starting_structure": "a measured one from the Crystallography Open Database", "before_relaxation": {"space_group": "I-4", "cell": {"a": 6.205, "c": 12.401}, "sites": [["Cd", "2a", 0, 0, 0], ["In", "2b", 0, 0, 0.5], ["In", "2c", 0, 0.5, 0.25], ["Te", "8g", 0.24, 0.26, 0.63]]}}, "values": {"volume_Å3_per_atom": 34.68, "density_g_per_cm3": 5.83, "formation_energy_eV_per_atom": -0.311, "band_gap_eV": 0.83, "least_direct_gap_eV": 0.83, "magnetic_order": "none"}, "measured": ["Measured at an unlisted temperature: a = 6.205 Å and c = 12.401 Å (Hahn et al., Zeitschrift für anorganische und allgemeine Chemie 279, 241, 1955; COD 1537379). The relaxed volume is 1.7% larger. In the measured cell, the relaxed fractional coordinates put every atom within 0.22 Å of its measured place."], "notes_on_the_results": {"notes": ["Relaxed CdIn₂Te₄: space group I-4, 7 atoms in the primitive cell, 34.68 Å³ per atom, 5.83 g/cm³", "Neighbours: Cd has 4 Te at 2.84 Å [CdTe₄ tetrahedron, angles 104 to 112°]. In1 has 4 Te at 2.81 Å [InTe₄ tetrahedron, angles 104 to 113°]. In2 has 4 Te at 2.83 Å [InTe₄ tetrahedron, angles 104 to 122°]. Te has 2 In at 2.81 and 2.83 Å and 1 Cd at 2.84 Å.", "Formation energy: −0.311 eV per atom, from hcp Cd (space group P6_3/mmc), fcc In (space group Fm-3m, not its usual form) and trigonal Te (space group P3_121).", "Magnetism: no moments survive from a start with parallel spins.", "Band gap (PBE+D3): 0.83 eV, direct, at Γ. Spin–orbit coupling, which is left out, may narrow this gap. In our tests on 257 tellurides, pooled over methods from PBE and r²SCAN to hybrids and G₀W₀, it took 0.2 eV off the gap in the median, and up to 0.6."]}, "run_times": {"this_calculation": ["PBE+D3 single point, 3 runs (7 atoms): from 9 s (36 k-points, spin-polarised) to 10 s (6×6×6 k-mesh) on 4 vCPUs (Intel Xeon), summing to 28 s.", "PBE+D3 relaxation (7 atoms, 75 k-points, 6 steps): 18 s on 4 vCPUs (Intel Xeon).", "PBE+D3 single point with band energies, 4 runs (7 atoms, 5×5×5 k-mesh): from 9 s (bands at 13 k-points) to 22 s (bands at 80 k-points) on 4 vCPUs (Intel Xeon), summing to 49 s.", "s-dftd3, D3 dispersion energies at several volumes (7 atoms): 1 s on 4 vCPUs (AMD EPYC).", "Together these used 6.4 vCPU-minutes."]}}